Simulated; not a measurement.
{"material": "amorphous Zr₂Al₂O₇", "defect": "C in place of Al", "method": "These results are calculated by density functional theory, in the hybrid HSE06 unless a key names another functional. The film is modelled by 6 periodic cells, with no surface, which were chosen from 8 for a low energy and a wide gap. First the learned potential PET-MAD-S 1.6 quenched them from the melt at about 60 K/ps, with springs to keep hot anions from pairing. r²SCAN then aged each by keeping whichever of over 100 local disturbances lowered it, and r²SCAN+rVV10 relaxed it to zero stress. Plain r²SCAN then relaxed its atoms once more. Each site is a random Al atom of a cell. The film only relaxes about the defect, and isn't melted or annealed with it, so an impurity that was there during growth may be bonded otherwise. Our plane-wave PAW DFT code relaxed each charge at fixed volume and spin, first in r²SCAN (500 eV) from distorted starts and from the neighbouring charges' structures, and then in HSE06 (450 eV) from the best of those, at Γ. Spin–orbit coupling and zero-point motion are left out. Charged cells have Kumagai and Oba's correction, and vertical levels that of Gake et al., both in our own code, with the film's dielectric constants from perturbation theory in r²SCAN, at Γ in one to three of its cells.", "known_error": "In our tests, mostly on vacancies, H and main-group guests in oxides and nitrides, a site's thermodynamic level in HSE06 moved by 0.05 eV in VASP at the same structures (root mean square), by 0.2 in a cell four times as large, and by 0.2 with 60% more starts, which moved a mean of six sites by 0.1. Most hardly moved, and a few by 1 eV or more. Those starts moved HSE06's vertical levels by 0.4 eV, and formation energies in both HSE06 and r²SCAN by 0.2, apart from two sites in Si₃N₄. Where we compared them, HSE06's gaps of such cells lay from about 1.5 eV under measured ones (SiO₂ and AlN) to about 1 over (Nb₂O₅), so whether a level near an edge is in a real film's gap isn't settled.", "check_against_measurements": "In HSE06, eleven vertical levels in amorphous oxides were 0.9 eV from measured absorption, photoemission and detrapping energies (root mean square), which misses our bar of 0.6, though an absorption also has the attraction that these leave out. The error in a change was 1.2 eV, against 2.1 for predicting none. HSE06's thermodynamic levels in two silicate glasses failed against redox potentials in melts: under 80% of pairs were in order, and changes were worse than predicting none. A melt compensates each charge and these cells don't, and the errors follow the defect's charge, by about 1 eV for each unit.", "definitions": "A level is the Fermi level at which two relaxed charges are equal in energy, whatever barrier lies between them. A vertical level keeps the atoms of its first charge, and has no attraction between electron and hole. Each method's edges are its own highest filled and lowest empty levels of the same cell with nothing added. They can be tail states, and they and the film's own traps can lie on the miscoordinated atoms that a fast quench leaves. U is the level at which a charge gains an electron less that at which it loses one. It is given only at sites where every carrier is on or beside the defect, and the spin on the C changes in both steps with no bond between anions made or broken, so its mean needn't be the difference of the mean levels. A carrier counts as spread if under about half of it lies in a sphere of 15 atoms' volume. So small a cell can't hold a shallow, hydrogen-like state. A state with no unpaired electron is spin-restricted. Each method has its own state of each charge, which is the lowest that it found, except that one with a spread carrier has to be 0.7 eV lower to count, and one with a carrier trapped elsewhere 0.5 eV. Charges that weren't tried can be lower, as the film itself can trap further carriers. A bond is any contact within 0.45 Å of the covalent radii's sum that no third atom bridges at over 80°. Formation energies have the Fermi level at the method's own valence edge, and exchange atoms with graphite and fcc Al. They leave out what the glass itself gained, where undoing the defect shows a gain. If the C held all the change, its formal valence would be the charge plus 3. An atom's spin or share is that in its Voronoi cell.", "charges_tried": ["+1", "0", "−1"], "site": "1 of 6", "place_angstrom": [4.49, 10.68, 9.73], "bonds_of_the_Al_that_was_there_in_r2scan": "O at 1.72, O at 1.74, O at 1.75, O at 1.78 Å", "the_host_cells_atoms_by_number_of_bonds_in_r2scan": {"Al": {"4": 6, "5": 12, "6": 2}, "O": {"3": 49, "4": 20, "5": 1}, "Zr": {"5": 1, "6": 5, "7": 11, "8": 3}}, "structure_before_relaxing_made_from_the_r2scan_host": {"lattice_angstrom": [[10.687, 0.014, -0.02], [0.013, 10.925, -0.003], [-0.019, -0.003, 10.468]], "positions_angstrom": {"Al1": [6.76, 8.61, 7.38], "Al2": [6.93, 5.65, 7.02], "Al3": [1.57, 10.05, 5.78], "Al4": [-0.47, 3.11, 3.59], "Al5": [6.2, 10.56, 2.06], "Al6": [4.22, 9.47, 6.69], "Al7": [9.28, 9.75, 7.52], "Al8": [1.66, 5.19, 5.63], "Al9": [7.29, 9.53, 4.71], "Al10": [7.59, 9.87, 10.31], "Al11": [4.49, 6.7, 8.56], "Al12": [7.41, 6.09, 4.16], "Al13": [9.52, 4.32, 1.08], "Al14": [3.92, 2.64, 0.07], "Al15": [1.07, 5.98, 2.55], "Al16": [9.47, 0.79, 5.26], "Al17": [6.32, 3.26, 4.87], "Al18": [4.49, 6.58, 5.16], "Al19": [0.92, 8.93, 2.6], "O20": [3.4, 10.61, 5.44], "O21": [5.0, 8.1, 7.64], "O22": [8.96, 2.8, 2.08], "O23": [4.42, 8.3, 1.84], "O24": [9.03, 2.48, 4.87], "O25": [7.28, 6.44, 2.33], "O26": [1.85, 5.67, 0.85], "O27": [8.64, 0.37, 6.73], "O28": [8.76, 5.89, 5.44], "O29": [1.59, 9.46, 4.12], "O30": [7.3, 7.07, 8.02], "O31": [1.84, 4.18, 7.26], "O32": [-0.1, 4.56, 2.58], "O33": [3.35, 9.39, 9.82], "O34": [4.6, 3.74, 5.22], "O35": [5.9, 10.43, 0.28], "O36": [7.5, 9.87, 8.48], "O37": [0.56, 0.66, 5.73], "O38": [7.86, 1.96, 8.69], "O39": [0.34, 3.85, 5.24], "O40": [8.67, 10.65, 4.12], "O41": [4.57, 6.05, 3.49], "O42": [3.37, 0.95, -0.08], "O43": [6.15, 1.55, 5.48], "O44": [7.76, 4.23, 10.83], "O45": [3.23, 2.04, 6.56], "O46": [9.56, 6.17, 0.76], "O47": [4.72, 6.81, 10.28], "O48": [3.39, 5.73, 6.22], "O49": [5.83, 9.82, 3.61], "O50": [10.38, 10.58, 8.75], "O51": [10.85, 1.46, 3.15], "O52": [6.22, 6.38, 5.51], "O53": [2.86, 2.98, 1.46], "O54": [1.32, 1.43, 8.67], "O55": [3.83, 11.28, 2.9], "O56": [-0.14, 3.57, 10.28], "O57": [8.04, 7.96, 3.96], "O58": [2.02, 7.59, 2.29], "O59": [8.65, 0.41, 0.11], "O60": [5.28, 2.63, 3.27], "O61": [5.44, 5.22, 8.05], "O62": [10.5, 7.3, 3.24], "O63": [6.11, 9.84, 6.15], "O64": [4.06, 8.25, 5.14], "O65": [10.73, 9.19, 6.3], "O66": [0.7, 6.62, 6.08], "O67": [2.1, 5.26, 3.86], "O68": [5.67, 2.58, 10.62], "O69": [5.45, 2.52, 7.94], "O70": [8.13, 8.13, -0.07], "O71": [1.08, 8.46, 9.91], "O72": [8.28, 4.87, 8.16], "O73": [7.13, 3.94, 6.31], "O74": [0.46, 0.96, 0.63], "O75": [10.11, 9.51, 1.95], "O76": [4.85, 10.79, 8.02], "O77": [7.09, 1.13, 2.26], "O78": [2.7, 6.63, 8.82], "O79": [5.02, 4.55, 1.55], "O80": [10.09, 2.78, 7.62], "O81": [0.17, 5.92, 8.7], "O82": [8.25, 8.75, 6.21], "O83": [7.69, 9.65, 1.75], "O84": [3.33, 3.76, 9.31], "O85": [1.99, 10.05, 1.59], "O86": [2.6, 2.41, 3.89], "O87": [2.4, 9.23, 7.21], "O88": [7.17, 4.32, 3.7], "O89": [9.74, 8.08, 8.17], "Zr90": [3.94, 3.85, 7.23], "Zr91": [2.01, 1.23, 2.18], "Zr92": [6.78, 3.53, 9.09], "Zr93": [1.47, 4.69, 9.6], "Zr94": [6.59, 0.8, 7.35], "Zr95": [9.14, 0.49, 2.08], "Zr96": [9.2, 3.98, 6.33], "Zr97": [3.71, 4.08, 3.12], "Zr98": [3.67, 9.29, 3.45], "Zr99": [9.92, 1.6, 9.38], "Zr100": [9.8, 7.68, 5.22], "Zr101": [2.82, 7.72, 0.36], "Zr102": [8.96, 6.59, 9.25], "Zr103": [1.26, 2.2, 6.86], "Zr104": [5.43, 6.49, 1.69], "Zr105": [4.16, 1.43, 4.74], "Zr106": [1.51, 10.52, 9.91], "Zr107": [8.81, 7.86, 1.89], "Zr108": [6.8, 3.1, 1.9], "Zr109": [1.06, 7.73, 7.9], "C110": [4.49, 10.68, 9.73]}}, "gap_in_hse06_ev": 5.54, "gap_in_r2scan_ev": 4.32, "levels": [{"charges": "+1/0", "above_valence_edge_in_hse06_ev": 5.15, "below_conduction_edge_in_hse06_ev": 0.39, "above_valence_edge_in_r2scan_ev": 4.13}, {"charges": "0/−1", "above_valence_edge_in_hse06_ev": 3.36, "below_conduction_edge_in_hse06_ev": 2.18, "above_valence_edge_in_r2scan_ev": 2.62}, {"charges": "+1/−1", "above_valence_edge_in_hse06_ev": 4.26, "below_conduction_edge_in_hse06_ev": 1.28, "above_valence_edge_in_r2scan_ev": 3.38}], "vertical_levels": [{"from_charge": "0", "to_charge": "+1", "above_valence_edge_in_hse06_ev": 2.98, "below_conduction_edge_in_hse06_ev": 2.56}], "u_by_charge_in_hse06_ev": {"0": -1.79}, "states_in_hse06": [{"charge": "+1", "unpaired_electrons": 0, "lowest_of_the_charges_tried_at_fermi_levels": "below 4.26 eV", "formation_energy_in_r2scan_ev": 3.23, "correction_included_in_hse06_ev": 0.03, "bonds_of_the_added_C": "O at 1.24, O at 1.29, O at 1.32 Å", "unpaired_electrons_tried_in_either_method": [0], "starts": {"HSE06": 2, "r²SCAN": 9}, "largest_force_ev_per_angstrom": 0.012, "relaxed_positions_of_atoms_that_moved_over_0.15_angstrom": {"Al1": [6.59, 8.67, 7.41], "Al3": [1.39, 10.02, 5.8], "Al5": [6.1, 10.59, 2.29], "Al6": [4.0, 9.25, 6.51], "Al9": [7.52, 9.43, 4.59], "O20": [3.17, 10.5, 5.2], "O21": [4.85, 8.03, 7.61], "O28": [8.91, 5.89, 5.36], "O29": [0.98, 8.98, 4.44], "O33": [3.71, 9.66, 10.04], "O35": [5.77, 10.23, 0.33], "O42": [3.04, 1.1, 0.22], "O49": [5.96, 9.59, 3.8], "O50": [10.38, 10.73, 8.63], "O53": [2.88, 3.17, 1.53], "O54": [1.38, 1.56, 8.55], "O55": [4.4, 11.15, 2.81], "O57": [8.3, 7.96, 3.94], "O62": [10.54, 7.17, 3.09], "O63": [5.63, 10.08, 6.59], "O64": [3.94, 8.15, 5.09], "O65": [10.58, 9.16, 6.52], "O70": [7.94, 8.06, 0.01], "O71": [1.39, 8.73, 9.9], "O74": [0.5, 0.82, 0.54], "O76": [4.96, 11.04, 8.9], "O82": [8.0, 8.86, 6.22], "O85": [2.09, 10.19, 2.37], "O86": [2.71, 2.25, 3.84], "O87": [2.32, 9.37, 7.26], "O89": [9.66, 8.2, 8.46], "Zr100": [10.04, 7.73, 5.11], "Zr103": [1.22, 2.26, 6.69], "Zr106": [1.71, 10.83, 9.65], "Zr109": [0.93, 7.81, 8.03], "C110": [4.79, 10.33, 9.9]}}, {"charge": "0", "unpaired_electrons": 1, "carriers": "on or beside the defect", "formation_energy_in_r2scan_ev": 7.37, "bonds_of_the_added_C": "O at 1.31, O at 1.35, O at 1.39 Å", "atoms_with_most_spin": [{"atom": "C110", "spin": 0.56}, {"atom": "O76", "spin": 0.12, "from_the_added_atom_angstrom": 1.3, "bonds": "C at 1.31, Zr at 2.15 Å"}], "other_minima": [{"uncorrected_energy_over_this_in_hse06_ev": -0.42, "unpaired_electrons": 1, "carriers": "some trapped elsewhere in the film"}, {"uncorrected_energy_over_this_in_hse06_ev": 0.25, "unpaired_electrons": 1}], "unpaired_electrons_tried_in_either_method": [1], "starts": {"HSE06": 3, "r²SCAN": 19}, "largest_force_ev_per_angstrom": 0.027, "relaxed_positions_of_atoms_that_moved_over_0.15_angstrom": {"Al1": [6.57, 8.67, 7.44], "Al3": [1.38, 10.03, 5.81], "Al5": [6.08, 10.6, 2.23], "Al6": [3.99, 9.25, 6.51], "Al7": [9.13, 9.78, 7.59], "Al9": [7.49, 9.44, 4.6], "Al16": [9.35, 0.84, 5.34], "O20": [3.17, 10.5, 5.21], "O21": [4.83, 7.98, 7.54], "O27": [8.47, 0.4, 6.77], "O28": [8.9, 5.89, 5.37], "O29": [0.96, 8.98, 4.45], "O33": [3.69, 9.59, 9.99], "O35": [5.8, 10.24, 0.36], "O42": [3.06, 1.07, 0.23], "O49": [5.95, 9.61, 3.77], "O50": [10.38, 10.72, 8.61], "O51": [10.86, 1.52, 3.0], "O53": [2.92, 3.16, 1.52], "O54": [1.4, 1.54, 8.53], "O55": [4.37, 11.17, 2.81], "O57": [8.28, 7.96, 3.95], "O62": [10.54, 7.17, 3.11], "O63": [5.63, 10.04, 6.57], "O64": [3.92, 8.15, 5.07], "O65": [10.58, 9.16, 6.53], "O70": [7.93, 8.05, 0.03], "O71": [1.35, 8.73, 9.89], "O74": [0.53, 0.8, 0.52], "O76": [4.97, 11.12, 8.9], "O82": [8.0, 8.84, 6.23], "O85": [2.09, 10.2, 2.4], "O86": [2.71, 2.28, 3.83], "O87": [2.32, 9.37, 7.26], "O89": [9.65, 8.2, 8.46], "Zr94": [6.48, 0.8, 7.51], "Zr100": [10.02, 7.74, 5.13], "Zr103": [1.22, 2.26, 6.69], "Zr106": [1.79, 10.8, 9.62], "Zr109": [0.92, 7.81, 8.04], "C110": [4.92, 10.12, 9.75]}}, {"charge": "−1", "unpaired_electrons": 0, "carriers": "on or beside the defect", "lowest_of_the_charges_tried_at_fermi_levels": "above 4.26 eV", "formation_energy_in_r2scan_ev": 9.99, "correction_included_in_hse06_ev": 0.13, "bonds_of_the_added_C": "O at 1.26, O at 1.29, Al at 2.15 Å", "other_minima": [{"uncorrected_energy_over_this_in_hse06_ev": 0.83, "unpaired_electrons": 0}], "unpaired_electrons_tried_in_either_method": [0, 2], "starts": {"HSE06": 2, "r²SCAN": 25}, "largest_force_ev_per_angstrom": 0.028, "relaxed_positions_of_atoms_that_moved_over_0.15_angstrom": {"Al3": [1.42, 10.0, 5.72], "Al5": [6.3, 10.66, 2.5], "Al6": [4.18, 9.42, 6.54], "Al9": [7.39, 9.39, 4.8], "Al19": [0.97, 9.14, 2.64], "O20": [3.16, 10.58, 5.18], "O23": [4.03, 7.98, 1.99], "O26": [2.04, 5.66, 0.82], "O27": [8.43, 0.31, 6.61], "O29": [1.0, 8.95, 4.35], "O32": [0.06, 4.42, 2.45], "O33": [4.29, 9.33, 9.96], "O35": [5.11, 10.27, 1.21], "O41": [4.64, 5.94, 3.57], "O42": [3.2, 1.01, 0.05], "O49": [6.03, 9.27, 3.6], "O50": [10.17, 10.7, 8.54], "O54": [1.47, 1.27, 8.45], "O55": [4.74, 11.27, 3.29], "O57": [8.21, 7.93, 4.0], "O58": [1.48, 7.7, 1.84], "O60": [5.31, 2.77, 3.31], "O62": [10.32, 6.94, 3.25], "O65": [10.68, 9.16, 6.51], "O71": [1.75, 9.0, 9.67], "O74": [0.25, 1.06, 0.7], "O76": [4.47, 10.83, 7.75], "O81": [0.24, 6.11, 8.86], "O85": [2.25, 10.34, 2.39], "O89": [9.72, 8.19, 8.45], "Zr91": [1.81, 1.37, 1.93], "Zr98": [3.95, 9.44, 3.45], "Zr99": [9.94, 1.42, 9.34], "Zr100": [10.0, 7.7, 5.14], "Zr103": [1.18, 2.22, 6.71], "Zr106": [2.8, 10.72, 8.97], "Zr109": [0.99, 7.88, 8.0], "C110": [5.35, 9.77, 10.55]}}]}